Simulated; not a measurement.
{"formula": "Ca2Pd6As2P3", "space_group": "I4/mmm", "property": "relaxed structure and formation energy", "method": {"name": "r²SCAN", "program": "dft", "known_error": "On compounds other than oxides and halides in our tests, it missed measured formation enthalpies by 0.06 eV per atom and volumes by 1.6% on average. Its competing phases and elements may have used any of our builds. Put on one zero, their energies agreed within 0.13 meV per atom in nine of ten, but about one magnetic run in fifty ended in another state."}, "notes": ["A learned potential took the relaxation's first steps, and DFT finished it. No distortion of lower symmetry was looked for, except any that an order of spins or orbitals brings, so the crystal may be unstable against one.", "The hull is built from a list of measured and predicted phases of these elements, in the same method. Most of those were relaxed by a learned potential and then loosely by DFT, which in a few left the potential's cell as it was.", "In our tests the cohesive energies of 22 transition metals missed by 0.4 eV per atom on average, and a compound carries its elements' errors in proportion.", "The states at the Fermi level are averaged over about 0.1 eV.", "A label such as Pd1 counts that element's sites, in the structure's order.", "Our list of phases has no other structure of this formula, so none was compared."], "values": {"formation_energy_eV_per_atom": -0.748, "energy_above_hull_meV_per_atom": 50, "cohesive_energy_eV_per_atom": 4.18, "band_gap_eV": 0.0, "states_at_fermi_level_per_eV_per_atom": 0.4, "unenhanced_sommerfeld_coefficient_mJ_per_K2_per_mol_of_atoms": 0.95, "density_g_per_cm3": 7.17, "volume_Å3_per_atom": 17.13, "magnetic_order": "none", "dimensions_of_bonding": 3, "is_polar": false, "nearest_neighbours_Å": {"As–P": 2.31, "Pd–P": 2.46, "Ca–P": 3.15}, "neighbours": {"Ca": "4 P at 3.15 Å and 4 As at 3.17 Å [1 more P at 3.75 Å]", "Pd1": "4 P at 2.46 Å and 4 Pd at 2.94 Å [PdP₄ tetrahedron, angles 107 to 115°]", "Pd2": "2 P at 2.49 Å, 2 As at 2.53 Å and 5 Pd (1 at 2.75 and 4 at 2.94 Å) [PdP₂As₂ tetrahedron]", "As": "1 P at 2.31 Å, 4 Pd at 2.53 Å and 4 Ca at 3.17 Å", "P1": "8 Pd at 2.49 Å", "P2": "1 As at 2.31 Å, 4 Pd at 2.46 Å and 4 Ca at 3.15 Å"}, "shortest_distances_of_other_pairs_Å": {"Ca–Pd": 3.21}, "lowest_mixture_of_other_formulas": [{"formula": "Ca2Pd4P3", "space_group": "I-4m2", "share_of_atoms": 0.462, "formation_energy_eV_per_atom": -0.978, "structure_is_by_analogy": true}, {"formula": "CaPd4P2", "space_group": "Pnma", "share_of_atoms": 0.269, "formation_energy_eV_per_atom": -0.822, "structure_is_by_analogy": true}, {"formula": "PdAs2", "space_group": "Pa-3", "share_of_atoms": 0.192, "formation_energy_eV_per_atom": -0.345, "structure_is_from": "the Materials Project"}, {"formula": "CaPd3As2", "space_group": "C2/m", "share_of_atoms": 0.077, "formation_energy_eV_per_atom": -0.775, "structure_is_from": "Alexandria"}], "energy_above_that_mixture_meV_per_atom": 50}, "structure": {"cell": {"a": 4.157, "c": 25.778}, "sites": [["Ca", "4e", 0, 0, 0.1553], ["Pd", "4d", 0, 0.5, 0.25], ["Pd", "8g", 0, 0.5, 0.0534], ["As", "4e", 0, 0, 0.3904], ["P", "2a", 0, 0, 0], ["P", "4e", 0, 0, 0.301]], "relaxed_in": "r²SCAN", "before_relaxation": {"source": "a calculated one, made by putting other elements into a structure from the Materials Project or the Crystallography Open Database and relaxing it with the learned potential PET-OMat", "space_group": "I4/mmm", "cell": {"a": 4.204, "c": 25.783}, "sites": [["Ca", "4e", 0, 0, 0.1539], ["Pd", "4d", 0, 0.5, 0.25], ["Pd", "8g", 0, 0.5, 0.0535], ["As", "4e", 0, 0, 0.3912], ["P", "2a", 0, 0, 0], ["P", "4e", 0, 0, 0.3004]]}}, "notes_on_the_results": {"notes": ["Through its 4 P, Ca shares edges with 4 Ca and 4 Pd, and corners with 4 Ca (Ca–P–Ca 138°) and 8 Pd. Through its 4 P, Pd1 shares edges with 4 Ca and 4 Pd, and corners with 8 Ca and 4 Pd (Pd–P–Pd 115°). Through its 2 P, Pd2 shares an edge with 1 Pd, and corners with 12 Pd (Pd–P–Pd 72 to 180°). That count leaves out As.", "The formation energy is relative to fcc Ca, fcc Pd (ferromagnetic in r²SCAN, unlike the real metal; the moments lower that metal by about 10 meV per Pd atom), black As (not its usual form) and black P (measured enthalpies usually start from red P or else from white P, which lies higher).", "No lower state came from starting with parallel spins."]}, "run_times": {"relaxation_and_ground_state": ["The learned potential PET-MAD, first guess at the structure, which DFT may not use (13 atoms): 10 s on 4 vCPUs (Intel Xeon).", "r²SCAN single point, 5 runs (13 atoms): from 10 s (144 k-points, light settings) to 31 s (400 k-points) on 4 vCPUs (AMD EPYC), summing to 98 s.", "r²SCAN relaxation, 2 runs (13 atoms): 11 s (243 k-points, 5 steps) and 12 s (400 k-points, 4 steps) on 16 vCPUs (AMD EPYC).", "r²SCAN single point with band energies (13 atoms, 200 k-points, bands at 106 k-points): 15 s on 16 vCPUs (AMD EPYC).", "Together these used 17 vCPU-minutes."]}}